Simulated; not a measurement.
{"formula": "NdAuSn", "space_group": "P6_3/mmc", "property": "Bader charges", "method": {"name": "r²SCAN, with Bader's analysis of the density", "program": "our DFT code", "known_error": "In our tests on ten compounds of lanthanides with 4f in the core, our DFT code's charge on the lanthanide was 0.03 to 0.08 e higher than VASP's, and no other element's differed by more."}, "notes": ["A Bader charge is not an oxidation state: in a salt it's usually smaller, and in an alloy it also counts how the atoms share the space.", "Our own script averages the atoms' charges, and gives any maximum of the density on a bond between two like atoms of a non-metal or metalloid to those atoms.", "Electrons between the atoms, as in an electride, count as an atom's unless the density has a maximum there.", "The values leave out spin–orbit coupling.", "The remaining notes are on the crystal's structure and ground state.", "A real form can lie above another if it is made at high pressure or temperature. DFT can also misrank two forms, as r²SCAN puts rutile above anatase, and hcp Co above bcc.", "Nd is calculated as trivalent, with its 4f electrons held in the core, so their moment and levels are left out. Its PAW file is pslibrary's, regenerated with an added f projector that was set by agreement with VASP.", "The ground state's values with spin–orbit coupling are our DFT code's without it, plus the changes that VASP finds in r²SCAN, since our DFT code can't add it with our PAW files that hold 4f electrons in the core."], "structure": {"cell": {"a": 4.682, "c": 8.071}, "sites": [["Nd", "2a", 0, 0, 0], ["Au", "2c", "1/3", "2/3", 0.25], ["Sn", "2d", "1/3", "2/3", 0.75]], "relaxed_in": "r²SCAN", "starting_structure": "a calculated one from the Materials Project"}, "values": {"mean_charges_e": {"Nd": 1.61, "Au": -1.19, "Sn": -0.42}, "mean_basin_volumes_Å3": {"Nd": 21.3, "Au": 27.8, "Sn": 27.5}}, "ground_state": {"method": "r²SCAN", "program": "our DFT code", "energy_above_hull_meV_per_atom": 75, "magnetic_order_without_4f_moments": "none"}, "notes_on_the_results": {"notes": ["The remaining notes are on the crystal's structure and ground state.", "The crystal lies 75 meV per atom above another structure of this formula, one built by analogy with a form of SmAuSn, in space group F-43m."]}, "run_times": {"this_property": ["Our DFT code, r²SCAN single point with Bader charges (6 atoms, 726 k-points): 17 s on 4 vCPUs (AMD EPYC)."]}}